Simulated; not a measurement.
{"formula": "Zr2MoRu", "space_group": "P4/mmm", "property": "optical response and colour of a metal", "method": {"name": "r²SCAN", "program": "dft", "known_error": "In our tests on 21 metals, its reflectance near 633 nm missed the measured one by 4 percentage points in the median, but by 19 to 28 in copper, TiN and AuAl₂, and in an earlier test by 38 in VN."}, "notes": ["The spectrum is that of independent particles, without local fields or spin–orbit coupling. The free electrons' damping isn't calculated, but taken as 0.1 eV. The transitions between bands are smeared by 0.1 eV, and their lifetimes, which would smooth peaks and dips, are left out.", "A reflectance is a flat surface's at normal incidence, and the colour is that of its mirror reflection in daylight. They and ε are means over polarisations. The film is free-standing and has that mean ε, and the sunlight is AM1.5G. The sphere is far smaller than the wavelength, and a value for a range is a mean over photon energy. The dip is the lowest clear local minimum from 390 to 750 nm, and its place is only rough.", "The lowest plasmon is taken as the first energy at which ε₁ rises through zero with an ε₂ under 2, or under 5 if that zero is sharp. The strongest peak of energy loss can lie far higher. Over 8 eV ε₁ often grazes zero, so the plasmon can be many eV wide, and another zero could have counted. Its energy hasn't been tested against measurement."], "structure": {"cell": {"a": 3.281, "c": 6.663}, "sites": [["Zr", "2g", 0, 0, 0.2548], ["Mo", "1c", 0.5, 0.5, 0], ["Ru", "1d", 0.5, 0.5, 0.5]], "relaxed_in": "r²SCAN", "starting_structure": "a calculated one from the Alexandria database"}, "values": {"unscreened_plasma_energy_of_free_electrons_eV": 6.51, "least_unscreened_plasma_energy_over_polarisations_eV": 6.14, "polarisation_of_plasmon_and_onset": "none, as they are those of the mean ε", "lowest_plasmon_eV": 11.47, "interband_onset_eV": null, "reflectance_percent": {"450 nm": 48, "550 nm": 54, "633 nm": 58, "650 nm": 59}, "permittivity_at_633_nm": {"ε1": -2.5, "ε2": 21}, "dip_in_reflectance": {"wavelength_nm": 460, "reflectance_percent": 47}, "interband_ε2": {"0.5 eV": 82, "0.75 eV": 32, "1 eV": 21, "1.25 eV": 18, "1.5 eV": 22, "2 eV": 20, "3 eV": 18, "5 eV": 13}, "plasmonic_quality_−ε1/ε2_at_633_nm": 0.12, "colour_CIELAB": {"L*": 78, "a*": 1, "b*": 6, "C*": 6}, "sunlight_absorbed_by_an_opaque_piece_percent": 37, "daylight_through_a_10_nm_film_percent": 23, "width_of_hyperbolic_range_eV": 0.0, "absorption_of_a_small_sphere_in_water_um2_per_um3": {"400 to 700 nm": 13, "700 to 1350 nm": 5.3}, "mean_interband_ε2_from_800_to_2500_nm": 31}, "ground_state": {"method": "r²SCAN", "program": "dft", "energy_above_hull_meV_per_atom": 98, "magnetic_order": "none"}, "notes_on_the_results": {"notes": ["The free electrons' plasma energy is 6.51 eV (6.7 across c and 6.1 along c). The mean ε₁ first rises through zero at 2.43 eV, but with an ε₂ of 17 that is too damped to count as a plasmon. The lowest zero that is sharp, or has little loss, is the plasmon at 11.47 eV.", "Up to 8 eV, the mean ε₂ of the transitions between bands has local peaks of 24 at 1.7 eV and 21 at 3.4 eV. It is already over 1 at 0.3 eV, the lowest energy that is looked at, so no onset is given. A clear window, in which it stays under 1 just above the plasmon, is looked for only where the plasmon lies under 5 eV.", "At 633 nm, by axis, ε is −6.4 + 20i across c and 5.2 + 23i along c. Depending on the polarisation, it reflects 60% across c and 53% along c, a contrast of 7 points.", "The absorption of a small sphere of it in water has no strong, clear peak between 0.5 and 5 eV, but rises to 41 μm² per μm³ by 5 eV. The sphere's plasmon needs ε₁ near −3.5 and a small ε₂.", "From 1.45 eV to 2.51 eV, ε₁ is negative for one polarisation and positive for another, and that is the widest of several such stretches. But to count as hyperbolic it has to be larger in size than ε₂ in both, and no such range is 0.05 eV wide. Within that stretch it comes nearest at 1.83 eV, where ε is −8.5 + 24i across c and 5.7 + 22i along c."]}, "run_times": {"this_property": ["r²SCAN single point with independent-particle optics (4 atoms, 784 k-points, 196-point k-mesh for the optics, 70 bands, k·p interpolation between the k-points): 34 s on 4 vCPUs (AMD EPYC)."]}}